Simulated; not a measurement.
{"formula": "Ca6MnO8", "space_group": "Fm-3m", "property": "magnetic ordering temperature, exchange couplings and magnons", "method": {"name": "r²SCAN+U (U = 1.7 eV on Mn) fit to collinear orders' energies, with a classical Monte Carlo", "program": "The DFT code and UppASD 6.0.2", "known_error": "On oxides and fluorides with a U it was mostly too low, and came within a quarter of the measured ordering temperature for 7 of 9 in our first test but only 1 of 11 in a second, where it gave 0.1 to 2 times the measured one, and it was far too high for a ferromagnetic iodide."}, "notes": ["These values belong to the calculated collinear order, which may well not be the real one, and another order would have others.", "The couplings are from the energies of collinear orders, with the relaxed crystal held. 4 runs were made, in cells of up to 30 atoms. The k-meshes have 36 points.", "They are fitted to E = −Σ J e·e over pairs of unit vectors, so a positive J favours parallel spins. There are 2 couplings, out to 9.4 Å, which take in those of longer bonds. They have as many terms as there are energies, so nothing tests the fit.", "The model leaves out anisotropy, which can hold a collinear order against a small gain.", "The Curie–Weiss temperature is much rougher than an ordering temperature, and can have the wrong sign where couplings compete.", "A coupling's neighbours are the number of such pairs that an atom of its first site has, on average.", "With the same couplings, quantum spins S would have mean-field and Curie–Weiss temperatures (S + 1)/S times as large as these classical ones.", "With a U the couplings and magnons may still be too strong. Classical spins order too low, which can hide that in the temperature.", "The remaining notes are on the crystal's structure and ground state.", "In our tests on oxides, the gap in r²SCAN with a U missed measured ones by 0.5 eV on average, and was about as often too wide as too narrow.", "r²SCAN+U can choose the wrong magnetic order, or give one to a crystal that really has none."], "structure": {"cell": {"a": 9.379}, "sites": [["Ca", "24d", 0, 0.25, 0.25], ["Mn", "4a", 0, 0, 0], ["O", "8c", 0.25, 0.25, 0.25], ["O", "24e", 0.2106, 0, 0]], "relaxed_in": "r²SCAN+U (U = 1.7 eV on Mn)", "starting_structure": "a calculated one, made by putting other elements into a structure from the Materials Project or the Crystallography Open Database and relaxing it with the learned potential PET-OMat"}, "values": {"neel_temperature_K": null, "mean_field_temperature_K": null, "curie_weiss_temperature_K": -4.3, "model_keeps_the_order": false, "magnon_bandwidth_meV": null, "mean_spins_with_what_they_induce_μB": {"Mn": 3.0}, "chief_couplings": [{"pair": "Mn–Mn", "distance_Å": 6.63, "neighbours": 12, "spins": "67% opposed", "J_meV": -0.09}, {"pair": "Mn–Mn", "distance_Å": 9.38, "neighbours": 6, "spins": "parallel", "J_meV": 0.0}]}, "ground_state": {"method": "r²SCAN+U", "program": "dft", "energy_above_hull_meV_per_atom": 19, "magnetic_order": "antiferromagnetic"}, "notes_on_the_results": {"notes": ["All of one atom's couplings add up to: Mn +0.36 meV. In such a sum each counts as positive where it favours this order. In the model, parallel spins lie 0.74 meV per spin above this order, with the structure held.", "Cooled in UppASD, the model ends in another collinear order, under 0.01 meV per spin below this order. That gain is 1.4% of the cooled state's energy. In that state the Mn–Mn pairs at 6.63 Å that are opposed in this order have a mean cosine of −0.50, and the Mn–Mn pairs at 6.63 Å that are parallel in this order have a mean cosine of 0.00.", "In a classical Monte Carlo (UppASD) the cooled state orders at 0.49 K, against 1.4 K in mean field. Since that state isn't the collinear order that was calculated, neither of its temperatures is given as a value."]}, "run_times": {"this_property": ["r²SCAN+U single point, 4 runs (30 atoms, 36 k-points, spin-polarised): 21 to 29 s each on 4 vCPUs (AMD EPYC), summing to 95 s.", "UppASD, classical Heisenberg Monte Carlo temperature scan with the model's ground state (2 spins and 18 couplings per cell, supercells of some thousands of spins): 41 s on 16 vCPUs (AMD EPYC).", "Together these used 17 vCPU-minutes."]}}